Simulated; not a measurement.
{"formula": "LaY4", "space_group": "I4/m", "property": "a calculation that gave no result", "of": {"calculation": "the spins' linear response", "settings": {"transition": "Néel", "functional": "r2SCAN"}}, "method": {"name": "the spins' linear response, for the crystal as relaxed in r²SCAN", "program": "dft"}, "caution": "The crystal's structure or ground state is in some doubt; see the notes after the results.", "structure": {"cell": {"a": 8.145, "c": 5.184}, "sites": [["La", "2a", 0, 0, 0], ["Y", "8h", 0.2007, 0.4008, 0]], "relaxed_in": "r²SCAN", "starting_structure": "a calculated one from the Alexandria database"}, "ground_state": {"method": "r²SCAN", "program": "dft", "energy_above_hull_meV_per_atom": 75, "magnetic_order": "antiferromagnetic"}, "notes_on_the_results": {"notes": ["The calculation in r²SCAN gave no ordering temperature. The response couldn't be completed, as happens where a moment dies on the finer mesh or the state is unstable, so there are no values.", "The remaining notes are on the crystal's structure and ground state.", "Another structure of this formula, one from Alexandria in space group R-3m, lies 29 meV per atom below the crystal.", "DFT often gives a metal weak moments that the real one lacks, so this one's may not be real.", "In its magnetic order, a distortion strains the crystal by up to 0.6%, which is averaged out in the structure that is given."]}, "run_times": {"this_calculation": ["r²SCAN single point (5 atoms, 96 k-points, spin-polarised, light settings): 16 s on 4 vCPUs (AMD EPYC).", "r²SCAN single point with exchange couplings, stopped by an error (5 atoms, 600 k-points, spin-polarised): 3.3 min on 16 vCPUs (Intel Xeon).", "Together these used 54 vCPU-minutes."]}}